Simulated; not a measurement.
{"formula": "Sc2HfZr", "space_group": "Pmm2", "property": "relaxed structure and formation energy", "method": {"name": "r²SCAN", "program": "dft", "known_error": "On alloys and other crystals with few anions or none in our tests, it missed measured formation enthalpies by 0.05 eV per atom and volumes by 1.5% on average. Its competing phases and elements may have used any of our builds. Put on one zero, their energies agreed within 0.13 meV per atom in nine of ten, but about one magnetic run in fifty ended in another state."}, "notes": ["A learned potential took the relaxation's first steps, and DFT finished it. No distortion of lower symmetry was looked for, except any that an order of spins or orbitals brings, so the crystal may be unstable against one.", "The values with spin–orbit coupling rest on a further run, with no atom moved. All the others leave it out.", "The hull is built from a list of measured and predicted phases of these elements, in the same method. Most of those were relaxed by a learned potential and then loosely by DFT, which in a few left the potential's cell as it was.", "In our tests the cohesive energies of 22 transition metals missed by 0.4 eV per atom on average, and a compound carries its elements' errors in proportion.", "The states at the Fermi level are averaged over about 0.1 eV.", "A label such as Sc1 counts that element's sites, in the structure's order.", "The formation energy is relative to hcp Sc (ferromagnetic in r²SCAN, unlike the real metal; the moments lower that metal by about 40 meV per Sc atom), hcp Hf and ω-Zr (lower in r²SCAN than its usual form).", "Our list of phases has no other structure of this formula, so none was compared."], "values": {"formation_energy_eV_per_atom": 0.071, "energy_above_hull_meV_per_atom": 83, "cohesive_energy_eV_per_atom": 4.96, "band_gap_eV": 0.0, "states_at_fermi_level_per_eV_per_atom": 1.26, "unenhanced_sommerfeld_coefficient_mJ_per_K2_per_mol_of_atoms": 2.98, "density_g_per_cm3": 6.29, "volume_Å3_per_atom": 23.74, "magnetic_order": "none", "formation_energy_with_spin_orbit_eV_per_atom": 0.067, "band_gap_with_spin_orbit_eV": 0.0, "states_at_fermi_level_with_spin_orbit_per_eV_per_atom": 1.23, "dimensions_of_bonding": 3, "is_polar": true, "nearest_neighbours_Å": {"Sc–Zr": 3.08, "Sc–Hf": 3.12}, "neighbours": {"Sc1": "2 Hf at 3.12 and 3.40 Å, 4 Zr at 3.23 Å and 6 Sc (2 at 3.24 and 4 at 3.29 Å) [cuboctahedron]", "Sc2": "2 Zr at 3.08 and 3.44 Å, 4 Hf at 3.21 Å and 6 Sc (2 at 3.24 and 4 at 3.29 Å) [cuboctahedron]", "Hf": "6 Sc (1 at 3.12, 4 at 3.21 and 1 at 3.40 Å), 4 Zr at 3.13 Å and 2 Hf at 3.24 Å [cuboctahedron]", "Zr": "6 Sc (1 at 3.08, 4 at 3.23 and 1 at 3.44 Å), 4 Hf at 3.13 Å and 2 Zr at 3.24 Å [cuboctahedron]"}, "lowest_mixture_of_other_formulas": [{"formula": "Sc", "share_of_atoms": 0.475}, {"formula": "HfZr2", "space_group": "P6/mmm", "share_of_atoms": 0.375, "formation_energy_eV_per_atom": -0.03, "structure_is_from": "OQMD"}, {"formula": "ScHf5", "space_group": "P-62m", "share_of_atoms": 0.15, "formation_energy_eV_per_atom": -0.006, "structure_is_from": "the Materials Project"}], "energy_above_that_mixture_meV_per_atom": 83}, "structure": {"cell": {"a": 3.236, "b": 4.501, "c": 6.52}, "sites": [["Sc", "1a", 0, 0, 0], ["Sc", "1d", 0.5, 0.5, 0.2722], ["Hf", "1a", 0, 0, 0.5214], ["Zr", "1d", 0.5, 0.5, 0.7451]], "relaxed_in": "r²SCAN", "before_relaxation": {"source": "a calculated one from the Alexandria database", "space_group": "Pmm2", "cell": {"a": 3.216, "b": 4.506, "c": 6.465}, "sites": [["Sc", "1a", 0, 0, 0], ["Sc", "1d", 0.5, 0.5, 0.2684], ["Hf", "1a", 0, 0, 0.5174], ["Zr", "1d", 0.5, 0.5, 0.7456]]}}, "notes_on_the_results": {"notes": ["No lower state came from starting with parallel or opposed spins."]}, "run_times": {"relaxation_and_ground_state": ["The learned potential PET-MAD, first guess at the structure, which DFT may not use (4 atoms): 10 s on 4 vCPUs (AMD EPYC).", "r²SCAN single point, 18 runs: from 9 s (4 atoms, 320 k-points, light settings) to 82 s (4 atoms, 320 k-points, spin-polarised, light settings) on 4 vCPUs (Intel Xeon), summing to 11 min.", "r²SCAN relaxation (4 atoms, 384 k-points, 5 steps): 24 s on 4 vCPUs (Intel Xeon).", "r²SCAN relaxation (4 atoms, 2,288 k-points, 5 steps): 17 s on 16 vCPUs (AMD EPYC).", "r²SCAN single point with band energies (4 atoms, 490 k-points, bands at 382 k-points): 19 s on 4 vCPUs (Intel Xeon).", "r²SCAN single point with density of states (4 atoms, 1,950 k-points): 20 s on 16 vCPUs (Intel Xeon).", "r²SCAN+SOC single point with density of states (4 atoms, 1,950 k-points): 32 s on 16 vCPUs (AMD EPYC).", "Together these used 67 vCPU-minutes."]}}